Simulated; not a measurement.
{"formula": "AgAlS2", "space_group": "I-42d", "property": "point defect", "of": {"defect": "Al on S's site"}, "method": {"name": "HSE06 supercell at one k-point, with the atoms held where r²SCAN left them after a search in PBEsol, and corrected for its size", "program": "VASP 6.6.1, with our DFT code for the band gap and the permittivities, and pydefect 0.10.1 for the correction", "known_error": "This sort of defect wasn't checked systematically, but donors' levels deeper than 0.1 eV were 0.3 eV from measured ones on average, and anion vacancies' 0.5 eV."}, "notes": ["Charges from +3 to −3 were calculated, in a supercell of 48 atoms whose images lie 10.4 Å apart. There, at one mean-value k-point, away from Γ, VASP relaxed 21 defect structures with PBEsol, and then, with r²SCAN, the best at each charge that the defect held. A relaxation stops, often at its first step in the second functional, once it is predicted to gain under 4 meV more in the first or 8 meV in the second, and that gain is counted. One that runs out of steps may have up to 50 meV left. The size correction (after Kumagai and Oba) uses a static permittivity of 7.5 to 7.7 by axis.", "VASP then ran HSE06 on six of the defect's structures and on the perfect cell, with the atoms held. Those are the states that were stable in r²SCAN or might become so, and the hybrid hasn't tested any other charge. The valence-band top is the perfect cell's highest level, moved by r²SCAN's step from its k-point to the true top, and the gap of 3.2 eV is HSE06's by our DFT code.", "The remaining notes are on the crystal's structure and ground state.", "r²SCAN puts Cu's and Ag's filled d levels too high, so such a compound's gap is typically 0.6 to 1.1 eV too narrow, and can close."], "caution": "Some of these results are doubtful; see the notes after them.", "values": {"host_band_gap_eV": 3.15, "stable_charges": [3, 1, 0, -1], "further_charges_may_be_stable": true, "transition_levels": [{"charges": "+3/+1", "above_valence_band_eV": 0.89, "below_conduction_band_eV": 2.27}, {"charges": "+1/0", "above_valence_band_eV": 1.76, "below_conduction_band_eV": 1.4}, {"charges": "0/-1", "above_valence_band_eV": 2.16, "below_conduction_band_eV": 0.99}]}, "structure": {"cell": {"a": 5.732, "c": 10.34}, "sites": [["Ag", "4a", 0, 0, 0], ["Al", "4b", 0, 0, 0.5], ["S", "8d", 0.2953, 0.25, 0.125]], "relaxed_in": "r²SCAN", "starting_structure": "a measured one from the Crystallography Open Database"}, "ground_state": {"method": "r²SCAN", "program": "our DFT code", "energy_above_hull_meV_per_atom": 0, "magnetic_order": "none"}, "notes_on_the_results": {"notes": ["As the Fermi level rises through the gap, the defect's charge goes from +3 to +1, then 0, then −1. (+3/+1) lies 0.89 eV above the valence-band top and 2.27 eV below the conduction-band bottom. It takes more than one electron at once (negative U), and there the charge +2 lies 0.13 eV higher. (+1/0) lies 1.76 eV above the valence-band top and 1.40 eV below the conduction-band bottom. (0/−1) lies 2.16 eV above the valence-band top and 0.99 eV below the conduction-band bottom.", "Counting from the valence-band top, the study from r²SCAN's energies, in the same gap, has (+3/+2) at 0.80 eV; (+2/+1) at 0.83 eV; (+1/0) at 1.79 eV; (0/−1) at 2.29 eV.", "At a charge of −1, it has 2 Al at 2.45 Å and 2 Ag at 2.47 to 2.50 Å, where S had 2 Al at 2.26 Å and 2 Ag at 2.57 Å, and one Ag atom has moved 0.8 Å off its site. At a charge of 0, with one unpaired electron and 56% of the atoms' spin on one Ag and one Al, it has 2 Ag at 2.45 to 2.52 Å, 2 Al at 2.50 to 2.96 Å and 1 S at 2.95 Å, where S had 2 Al at 2.26 Å and 2 Ag at 2.57 Å, and lies 0.8 Å off the site, and one Ag atom has moved 1.2 Å off its site. At a charge of +1, it has 2 Ag at 2.41 to 2.67 Å, 1 Al at 2.56 Å and 1 S at 2.63 Å, where S had 2 Al at 2.26 Å and 2 Ag at 2.57 Å, and lies 1.0 Å off the site, and one Ag atom has moved 1.3 Å off its site. At a charge of +3, it has 2 S at 2.37 to 2.55 Å, 1 Al at 2.65 Å and 2 Ag at 2.68 to 2.75 Å, where S had 2 Al at 2.26 Å and 2 Ag at 2.57 Å, and lies 1.7 Å off the site, and one Al atom has moved 1.0 Å away from the defect's site.", "No charge more positive than +3 was calculated, though it may reach one, so a level may be missing. Only the nearest neighbours are listed, so longer bonds may be left out.", "HSE06 often makes so wide a gap too narrow, by a few tenths of an eV or, in the widest, by over 2 eV, so levels may lie further from one edge or both than is given, and one just inside the true gap may be missed."]}, "run_times": {"this_property": ["Our DFT code, r²SCAN single point (8 atoms, 75 k-points): 3 s on 4 vCPUs (AMD EPYC).", "Our DFT code, HSE06 single point with band energies (8 atoms, 75 k-points, bands at 2 k-points): 19 s on 16 vCPUs (AMD EPYC).", "Our DFT code, r²SCAN single point with band energies (8 atoms, 5×5×5 k-mesh, bands at 4 k-points): 4 s on 4 vCPUs (AMD EPYC).", "Our DFT code, r²SCAN DFPT Γ-point phonons, permittivity and Born charges with their ground state (8 atoms, 5×5×5 k-mesh, 5×5×5 k-mesh for the density and further k-points of its own for the field's response): 40 s on 16 vCPUs (Intel Xeon).", "pydefect, finite-size charge corrections, 29 runs: 1 to 3 s each on 4 vCPUs, summing to 60 s.", "Its runs, timed or not, include those on the perfect crystal, and the semilocal search for the defect's structures."]}}